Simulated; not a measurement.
{"subject": "Diffusion of one Hf adatom on Os(0001)", "series": ["Adatoms on Os(0001), in which the adatom changes", "Hf adatoms on metals' close-packed faces, in which the substrate's metal changes"], "substrate": "The cell has Os₆₄ and one adatom, in 10.92 × 10.92 Å at 60°, and is 22.0 Å high. It was cut from the hcp crystal (a = 2.731 Å in r²SCAN+rVV10, and r²SCAN+rVV10's c/a of 1.578), with close-packed rows along x, and its lowest 32 atoms are held. The clean slab was relaxed in each semilocal method, also from one random shake, which found nothing lower by over 0.02 eV. No other reconstruction was tried, whatever the real face does.", "method": {"r²SCAN+rVV10": "Plane-wave PAW in the DFT code, with a cutoff of 570 eV (the middle of a smooth one), 3 × 3 k-points centred on Γ, Gaussian smearing of 0.15 eV extrapolated to zero, and a dipole correction. Sites and saddles were run without spin, unless a test of each found a lower magnetic state. Each site and saddle is converged to 0.03 eV/Å on DFT's own forces, and each saddle's DFT curvature along its path is negative or nearly zero, unless a doubt says otherwise. Forces had an SCF tolerance of 1e-6 eV an atom, which is looser than the default. Each energy had the default, and the program's search for lower electronic states.", "PBEsol": "Converged in the same way at its own lattice constant (-0.1%), with a cutoff of 420 eV. Its points began at r²SCAN+rVV10's, and it had no search of its own for other sites or paths.", "RPBE": "Converged in the same way at its own lattice constant (+1.2%), with a cutoff of 420 eV. Its points began at r²SCAN+rVV10's, and it had no search of its own for other sites or paths.", "search": "The learned potential PET-MAD-S v1.6.0, corrected to this case's 12 r²SCAN+rVV10 points, proposed the structures. From 6 unlike places it found 2 sites and traced 2 paths between sites, and 1 exchange with one surface atom, of which DFT followed the lowest if it came within about 0.6 eV of the hops. Every energy here is DFT's, but which sites a saddle joins, and the stability of each point in other directions, rest on that corrected potential. An exchange that DFT didn't follow can still end far below the adatom's lowest site.", "left_out": "The energies have no zero-point or thermal part, and no spin–orbit coupling. The cell is neutral, and the surface has no defects but those named."}, "known_errors": ["Against 87 measured barriers on flat faces, mostly of metals, r²SCAN+rVV10's median error is 26% (0.08 eV), more often too high than too low, which misses our mark of 20%. Between cases that share an adatom or a substrate and differ by over 0.1 eV, it has the right order in 169 of 186 pairs, with a mean error of 47% of the mean difference. The measurements have errors too, and those of different laboratories sometimes differ severalfold. On the 67 that all three have, the median errors are 25% in r²SCAN+rVV10, 26% in PBEsol and 19% in RPBE.", "Against 26 measured adsorption energies of metal atoms, nearly all on metals, r²SCAN+rVV10's median error is 26% (0.53 eV; always guessing the measured median gives 15%), and it binds too strongly in 21. That misses our mark of 10%.", "A harder search from other starts, begun on another potential, was made for 24 random cases of this sort. It changed none of 31 barriers by over 0.03 eV, and 2 more had a value in only one of the searches. Rearranged structures are only met by chance, and it met one over 0.1 eV below the usual search's lowest in 1 of those cases. In one its lowest site was 1.6 eV (20%) higher.", "In 15 random cases on flat metals, two more layers with a finer k-mesh and more vacuum changed barriers by a mean of 0.01 eV (2% of their mean size) and at most 0.03 eV, and adsorption energies by a mean of 0.04 eV (1% or less of their mean size) and at most 0.14 eV. In 1 case the larger cell gave no barrier. In one more the two cells' lowest sites were unlike structures, 2.8 eV apart.", "In 11 random cases on flat metals, a wider cell changed barriers by a mean of 0.01 eV (3% of their mean size) and at most 0.07 eV, and adsorption energies by a mean of 0.04 eV (1% of their mean size) and at most 0.11 eV. In one more the two cells' lowest sites were unlike structures, 1.1 eV apart."], "meanings": "An adsorption energy is from the clean slab and the free atom, and is negative where the atom binds. A barrier for hopping is the highest saddle on the lowest route that was found from the adatom's lowest site to a copy of it, less that site's energy. A structure counts as rearranged, and not as a site, if an atom of the slab has left its place, or if the adatom lies over 2 Å below where it would touch the slab from above (by covalent radii).", "energies_eV": {"barrier for hopping, in the easiest direction": {"r²SCAN+rVV10": 0.463, "PBEsol": 0.441, "RPBE": 0.422}, "adsorption energy": {"r²SCAN+rVV10": -7.702, "PBEsol": -7.971, "RPBE": -6.755}}, "agreement_between_methods": ["The barrier for hopping spans 0.041 eV among these 3 methods, or 9% of their mean size.", "The adsorption energy spans 1.216 eV among these 3 methods, or 16% of their mean size.", "They agree on the sign of each energy that more than one of them gives."], "rates_per_second": {"about": "At 25, 100, 250 and 400 °C, for crossing one copy of that saddle from the site that its barrier counts from, by transition-state theory with no tunnelling or recrossing. Every method takes r²SCAN+rVV10's prefactors, which treat the adatom alone, on a held slab, as a quantum harmonic oscillator. The prefactors haven't been checked against measurements, and an error of 0.1 eV in a barrier changes a rate 49-fold at 25 °C and 5.6-fold at 400 °C.", "hopping, in the easiest direction": {"prefactor": "2.0e12, 2.0e12, 2.0e12, 2.0e12 (from vibrations of 2.4, 2.4 and 5.4 THz at the site, and 2.9 and 5.4 THz across the saddle)", "r²SCAN+rVV10": "2.9e4, 1.1e6, 6.8e7, 6.7e8", "PBEsol": "6.9e4, 2.2e6, 1.1e8, 9.8e8", "RPBE": "1.5e5, 3.9e6, 1.7e8, 1.4e9", "fastest_over_slowest": "4.9, 3.6, 2.5, 2"}}, "routes_in_r²SCAN+rVV10": {"barrier for hopping, in the easiest direction": "Routes of this height span the whole plane. On the corrected potential one of them has 2 moves, of 1.6 and 1.6 Å, and advances by (-1.4, 2.4) Å."}, "sites_and_saddles_in_r²SCAN+rVV10": {"lowest site": {"place": "an hcp hollow (above an atom of the second layer)", "nearest_neighbours_A": "3 Os at 2.55", "height_over_the_clean_slab's_outermost_atom_A": 1.98, "most_displaced_atom_of_the_slab": "Os, by 0.11 Å", "adatom's_Bader_charge_e": 1.29, "adatom's_Hirshfeld_moment_muB": 0.0, "change_in_the_work_function_eV": -1.27, "atoms_around_the_adatom_A": "Hf 0.00 0.00 0.00; Os 0.00 1.67 -1.93; Os 1.45 -0.84 -1.93; Os -1.45 -0.84 -1.93; Os 2.74 1.58 -1.97; Os -2.74 1.58 -1.97; Os 0.00 -3.17 -1.97; Os 0.00 0.00 -4.07"}, "saddle of the hop": {"energy_over_the_lowest_site_eV": 0.463, "place": "0.2 Å from a bridge", "nearest_neighbours_A": "2 Os at 2.47, 1 Os at 2.90", "height_over_the_clean_slab's_outermost_atom_A": 2.0, "most_displaced_atom_of_the_slab": "Os, by 0.12 Å", "adatom's_Bader_charge_e": 1.29, "adatom's_Hirshfeld_moment_muB": 0.0, "change_in_the_work_function_eV": -1.27, "adatom's_rough_share_of_the_motion_along_the_path": 0.93, "atoms_around_the_adatom_A": "Hf 0.00 0.00 0.00; Os 1.48 0.18 -1.97; Os -1.48 0.18 -1.97; Os 0.00 -2.18 -1.91; Os 0.00 2.59 -1.94; Os -2.74 -2.18 -2.00; Os 2.74 -2.18 -2.00"}, "other site 1": {"energy_over_the_lowest_site_eV": 0.361, "place": "an fcc hollow (above no atom of the second layer)", "nearest_neighbours_A": "3 Os at 2.56", "height_over_the_clean_slab's_outermost_atom_A": 2.02, "most_displaced_atom_of_the_slab": "Os, by 0.09 Å", "adatom's_Bader_charge_e": 1.3, "adatom's_Hirshfeld_moment_muB": 0.0, "change_in_the_work_function_eV": -1.28, "atoms_around_the_adatom_A": "Hf 0.00 0.00 0.00; Os 1.42 0.82 -1.96; Os 0.00 -1.64 -1.96; Os -1.42 0.82 -1.96; Os 2.75 -1.59 -2.00; Os -2.75 -1.58 -2.00; Os 0.00 3.17 -2.00"}}, "clean_surface": {"work_function_eV": {"r²SCAN+rVV10": 5.48, "PBEsol": 5.47, "RPBE": 5.2}, "top_layer's_d_band_centre_from_the_Fermi_level_eV": {"r²SCAN+rVV10": {"Os": -1.7}}}, "free_atom": {"moment_muB": {"r²SCAN+rVV10": 2.0, "PBEsol": 2.0, "RPBE": 2.0}}, "run_times": ["r²SCAN+rVV10 relaxation of a bulk metal in the DFT code (2 atoms): 18 s on 8 vCPUs (AMD EPYC).", "r²SCAN+rVV10 relaxation of a clean slab (64 atoms): 483 s on 16 vCPUs (AMD EPYC).", "search for sites and paths on the learned potential PET-MAD-S v1.6.0 (65 atoms): 210 s on 8 vCPUs (AMD EPYC).", "r²SCAN+rVV10 single points that steer the search in the DFT code, 3 runs (65 atoms): 18 to 19 s each on one H100.", "search for sites and paths on the learned potential PET-MAD-S v1.6.0, corrected to the DFT points so far, 2 runs (65 atoms): 117 to 165 s each on 8 vCPUs (Intel Xeon).", "r²SCAN+rVV10 points that settle a minimum, and its search for lower states, in the DFT code, 2 runs (65 atoms): 61 to 84 s each on one H100.", "r²SCAN+rVV10 points that settle a saddle, and its search for lower states, in the DFT code (65 atoms): 51 s on one H100.", "r²SCAN+rVV10 single point of a clean slab, with the search for lower states, in the DFT code (64 atoms): 1,715 s on 16 vCPUs (Intel Xeon).", "r²SCAN+rVV10 states of a free atom in the DFT code (1 atoms): 61 s on 8 vCPUs (AMD EPYC).", "r²SCAN+rVV10 single points for the adatom's vibrations in the DFT code, 2 runs (65 atoms): 30 to 31 s each on one H100.", "PBEsol relaxation of a bulk metal in the DFT code (2 atoms): 9 s on 8 vCPUs (AMD EPYC).", "PBEsol relaxation of a clean slab, 2 runs (64 atoms): 23 to 319 s each on 16 vCPUs (AMD EPYC).", "PBEsol single point of a clean slab, with the search for lower states, in the DFT code (64 atoms): 318 s on 16 vCPUs (AMD EPYC).", "PBEsol states of a free atom in the DFT code (1 atoms): 22 s on 8 vCPUs (AMD EPYC).", "PBEsol points that settle a minimum, and its search for lower states, in the DFT code (65 atoms): 85 s on one H100.", "PBEsol points that settle a saddle, and its search for lower states, in the DFT code (65 atoms): 29 s on one H100.", "RPBE relaxation of a bulk metal in the DFT code (2 atoms): 9 s on 8 vCPUs (AMD EPYC).", "RPBE relaxation of a clean slab, 2 runs (64 atoms): 32 to 323 s each on 16 vCPUs (AMD EPYC).", "RPBE single point of a clean slab, with the search for lower states, in the DFT code (64 atoms): 361 s on 16 vCPUs (AMD EPYC).", "RPBE states of a free atom in the DFT code (1 atoms): 27 s on 8 vCPUs (AMD EPYC).", "RPBE points that settle a minimum, and its search for lower states, in the DFT code (65 atoms): 38 s on one H100.", "RPBE points that settle a saddle, and its search for lower states, in the DFT code (65 atoms): 34 s on one H100."]}